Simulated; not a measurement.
{"formula": "Cu3VS4", "space_group": "P-43m", "property": "the optical frequencies, with the atoms that move in each", "method": {"name": "lattice dynamics at Γ, starting from the crystal as relaxed in HSE06", "program": "our DFT code", "run_in": "HSE06", "as_run": ["Our DFT code calculated the vibrations at Γ by perturbation theory in HSE06, for the relaxed crystal. The force constants come from a coarser k-mesh than usual, and are corrected by the change that r²SCAN shows between the two."], "in_general": "The harmonic frequencies at the zone centre of the primitive cell are calculated in the ground state's own method and magnetic order, for a metal or an insulator. They leave out the longitudinal shift, anharmonicity and the rest of the zone, so they can't show that a crystal is stable. Against 15 or more crystals' measurements, r²SCAN's and HSE06's highest frequency was typically 2 or 3% off, more if soft. Our DFT code gives the force constants, or VASP the forces on displaced atoms, from which our own scripts take them. The scripts impose the crystal's symmetry and the acoustic sum rule, and find the modes."}, "notes": ["Our DFT code calculated the vibrations at Γ by perturbation theory in HSE06, for the relaxed crystal. The force constants come from a coarser k-mesh than usual, and are corrected by the change that r²SCAN shows between the two."], "structure": {"cell": {"a": 5.458}, "sites": [["Cu", "3c", 0, 0.5, 0.5], ["V", "1b", 0.5, 0.5, 0.5], ["S", "4e", 0.2692, 0.2692, 0.2692]], "relaxed_in": "HSE06", "starting_structure": "a measured one from the Crystallography Open Database"}, "values": {"lowest_optical_vibration_at_Γ_in_cm⁻¹": 88, "highest_vibration_at_Γ_without_the_longitudinal_shift_in_cm⁻¹": 463}, "notes_on_the_results": {"notes": ["Optical vibrations at Γ in cm⁻¹, each with the element that has the largest share of its kinetic energy: 88 (×3, 85% Cu), 150 (×3, 93% Cu), 200 (×3, 44% Cu), 259 (×3, 85% S), 293 (×3, 86% S), 305 (×2, 100% S), 411 (100% S), 463 (×3, 51% V). In a polar crystal these are the transverse frequencies.", "Each element's frequency in cm⁻¹, if one of its atoms moved in every primitive cell, all in step, with the other atoms held, as a root mean square over sites and directions: Cu 150, V 353 and S 302. The root mean square of all the frequencies at Γ, with the three acoustic ones as zero, is 264 cm⁻¹."]}, "run_times": {"this_calculation": ["Our DFT code, HSE06 DFPT Γ-point phonons with their ground state (8 atoms, 54 k-points): 2.4 min on 16 vCPUs (AMD EPYC).", "Our DFT code, r²SCAN DFPT Γ-point phonons with their ground state (8 atoms, 54 k-points): 97 s on 4 vCPUs (Intel Xeon).", "Our DFT code, r²SCAN DFPT Γ-point phonons with their ground state (8 atoms, 128 k-points): 42 s on 16 vCPUs (AMD EPYC).", "Together these used 57 vCPU-minutes."]}}